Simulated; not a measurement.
{"formula": "Ag2MgGeS4", "space_group": "I-4", "property": "band gap under pressure", "method": {"name": "r²SCAN, from cells of slightly less and more volume with the shape and atoms relaxed, at 0 K", "program": "dft", "known_error": "In our tests of r²SCAN on nine mostly stiff crystals without moments, the gap's dE/d ln V was on average 1.0 eV from the measured one and its dE/dP 7 meV per GPa, though a soft crystal's error per GPa can be many times that."}, "notes": ["The remaining notes are on the crystal's structure and ground state.", "r²SCAN puts Cu's and Ag's filled d levels too high, so such a compound's gap is typically 0.6 to 1.1 eV too narrow, and can close."], "values": {"gap_slope_with_pressure_meV_per_GPa": 39.7, "gap_slope_with_log_volume_eV": -2.41, "least_direct_gap_slope_with_log_volume_eV": -2.41, "hydrostatic_bulk_modulus_GPa": 60.7}, "structure": {"cell": {"a": 5.756, "c": 10.804}, "sites": [["Ag", "2a", 0, 0, 0], ["Ag", "2c", 0, 0.5, 0.25], ["Mg", "2b", 0, 0, 0.5], ["Ge", "2d", 0, 0.5, 0.75], ["S", "8g", 0.217, 0.269, 0.6314]], "relaxed_in": "r²SCAN", "starting_structure": "a calculated one, made by putting other elements into a structure from the Materials Project or the Crystallography Open Database and relaxing it with the learned potential PET-OMat"}, "ground_state": {"method": "r²SCAN", "program": "dft", "energy_above_hull_meV_per_atom": 3, "band_gap_eV": 1.74, "magnetic_order": "none"}, "notes_on_the_results": {"notes": ["With 2% less and more volume (steps of 0.02 in ln V), and the shape and atoms relaxed, the pressure changes by +1.27 and −1.16 GPa, which is a bulk modulus of 60.7 GPa. Each 1% of volume changes a by 0.32% and c by 0.36%.", "The r²SCAN gap changes by +49 meV when squeezed and by −48 meV when stretched, so dE/d ln V is −2.41 eV and dE/dP is 39.7 meV per GPa.", "The gap stays direct, so the least direct gap has nearly the same slope."]}, "run_times": {"this_property": ["r²SCAN relaxation in a fixed cell, 5 runs (8 atoms, 245 k-points): from 5 s (1 step) to 15 s (3 steps) on 16 vCPUs (AMD EPYC), summing to 51 s.", "r²SCAN single point with band energies, 3 runs (8 atoms, 4×4×4 k-mesh, bands at 44 k-points): 8 to 9 s each on 4 vCPUs (AMD EPYC), summing to 26 s.", "Together these used 15 vCPU-minutes."]}}